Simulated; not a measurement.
{"formula": "MgZr2C", "space_group": "P6_3/mmc", "property": "relaxed structure and formation energy", "method": {"name": "r²SCAN", "program": "dft", "known_error": "On alloys and other crystals with few anions or none in our tests, it missed measured formation enthalpies by 0.05 eV per atom and volumes by 1.5% on average. Its competing phases and elements may have used any of our builds. Put on one zero, their energies agreed within 0.13 meV per atom in nine of ten, but about one magnetic run in fifty ended in another state."}, "notes": ["A learned potential took the relaxation's first steps, and DFT finished it. No distortion of lower symmetry was looked for, except any that an order of spins or orbitals brings, so the crystal may be unstable against one.", "The hull is built from a list of measured and predicted phases of these elements, in the same method. Most of those were relaxed by a learned potential and then loosely by DFT, which in a few left the potential's cell as it was.", "In our tests the cohesive energies of 22 transition metals missed by 0.4 eV per atom on average, and a compound carries its elements' errors in proportion.", "The states at the Fermi level are averaged over about 0.1 eV.", "The formation energy is relative to hcp Mg, ω-Zr (lower in r²SCAN than its usual form) and graphite."], "caution": "Some of these results are doubtful; see the notes after them.", "structure": {"cell": {"a": 3.331, "c": 15.937}, "sites": [["Mg", "2c", "1/3", "2/3", 0.25], ["Zr", "4f", "1/3", "2/3", 0.5782], ["C", "2a", 0, 0, 0]], "relaxed_in": "r²SCAN", "before_relaxation": {"source": "a calculated one, made by putting other elements into a structure from the Materials Project or the Crystallography Open Database and relaxing it with the learned potential PET-OMat", "space_group": "P6_3/mmc", "cell": {"a": 3.33, "c": 15.85}, "sites": [["Mg", "2c", "1/3", "2/3", 0.25], ["Zr", "4f", "1/3", "2/3", 0.5785], ["C", "2a", 0, 0, 0]]}}, "values": {"formation_energy_eV_per_atom": -0.532, "energy_above_hull_meV_per_atom": 29, "cohesive_energy_eV_per_atom": 5.71, "band_gap_eV": 0.0, "states_at_fermi_level_per_eV_per_atom": 0.72, "unenhanced_sommerfeld_coefficient_mJ_per_K2_per_mol_of_atoms": 1.69, "density_g_per_cm3": 4.75, "volume_Å3_per_atom": 19.14, "magnetic_order": "ferromagnetic", "kind_of_order_is_decided_in_this_method": false, "net_moment_μB_per_formula_unit": 0.16, "dimensions_of_bonding": 3, "is_polar": false, "nearest_neighbours_Å": {"Zr–C": 2.29, "Mg–Mg": 3.33}, "neighbours": {"Mg": "6 Mg at 3.33 Å and 6 Zr at 3.35 Å [anticuboctahedron]", "Zr": "3 C at 2.29 Å, 9 Zr (3 at 3.15 and 6 at 3.33 Å) and 3 Mg at 3.35 Å", "C": "6 Zr at 2.29 Å [CZr₆ octahedron, angles 87 to 93°]"}, "lowest_mixture_of_other_formulas": [{"formula": "Zr3C2", "space_group": "Fddd", "share_of_atoms": 0.625, "formation_energy_eV_per_atom": -0.885, "structure_is_from": "OQMD"}, {"formula": "MgZr", "space_group": "P4/nmm", "share_of_atoms": 0.25, "formation_energy_eV_per_atom": -0.023, "structure_is_from": "OQMD"}, {"formula": "Mg", "share_of_atoms": 0.125}], "energy_above_that_mixture_meV_per_atom": 27}, "notes_on_the_results": {"notes": ["Through its 3 C, Zr shares edges with 3 Zr, and corners with 9 Zr (Zr–C–Zr 93 to 180°). That count leaves out Mg.", "The crystal lies 29 meV per atom above another structure of this formula, one from Alexandria in space group R-3m. That structure has a formation energy of −0.561 eV per atom and 18.9 Å³ per atom, and is listed with 4 atoms in its primitive cell. On its own mesh of k-points, that structure's gap is zero in r²SCAN.", "The magnetic order is undecided, since a rougher run with opposed spins, which are slight within the atomic spheres, ended near or below parallel spins and wasn't followed up. DFT often gives a metal weak moments that the real one lacks, so this one's may not be real."]}, "run_times": {"relaxation_and_ground_state": ["The learned potential PET-MAD, first guess at the structure, which DFT may not use (8 atoms): 21 s on 4 vCPUs (Intel Xeon).", "r²SCAN single point, 5 runs (8 atoms): from 4 s (363 k-points, light settings) to 23 s (363 k-points, spin-polarised, light settings) on 4 vCPUs, summing to 81 s.", "r²SCAN single point, 2 runs (8 atoms, 363 k-points, spin-polarised, light settings): 3 s each on one H100 GPU.", "r²SCAN single point, 3 runs (spin-polarised, light settings): from 4 s (8 atoms, 324 k-points) to 15 s (16 atoms, 162 k-points) on 16 vCPUs, summing to 32 s.", "r²SCAN relaxation (8 atoms, 363 k-points, spin-polarised, 6 steps): 13 s on 16 vCPUs (Intel Xeon).", "r²SCAN single point with band energies (8 atoms, 900 k-points, bands at 150 k-points, spin-polarised): 43 s on 4 vCPUs (Intel Xeon 6975P-C).", "Together these used 22 vCPU-minutes and 6 s of an H100."]}}